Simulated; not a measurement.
{"formula": "Sr2TiNbO6", "space_group": "C2/m", "property": "a calculation that gave no result", "of": {"calculation": "the spins' linear response", "settings": {"transition": "Curie", "functional": "r2SCAN"}}, "method": {"name": "the spins' linear response, for the crystal as relaxed in r²SCAN+U (U = 1.4 eV on Ti)", "program": "dft"}, "notes": ["The remaining notes are on the crystal's structure and ground state.", "r²SCAN+U can choose the wrong magnetic order, or give one to a crystal that really has none."], "caution": "The crystal's structure or ground state is in some doubt; see the notes after the results.", "structure": {"cell": {"a": 9.722, "b": 5.615, "c": 5.631, "beta": 125.38}, "sites": [["Sr", "4i", 0.2501, 0, 0.7513], ["Ti", "2a", 0, 0, 0], ["Nb", "2d", 0, 0.5, 0.5], ["O", "4i", 0.2485, 0, 0.2842], ["O", "8j", 0.0182, 0.2485, 0.7698]], "relaxed_in": "r²SCAN+U (U = 1.4 eV on Ti)", "starting_structure": "a calculated one from the Alexandria database"}, "ground_state": {"method": "r²SCAN+U", "program": "dft", "energy_above_hull_meV_per_atom": 0, "magnetic_order": "ferromagnetic", "kind_of_order_is_decided_in_this_method": false}, "notes_on_the_results": {"notes": ["The calculation in r²SCAN gave no ordering temperature. The response leaves out the U with which the crystal was relaxed. In this calculation the moments die, so there is nothing to couple.", "The remaining notes are on the crystal's structure and ground state.", "The magnetic order is undecided, since the lowest states are too close to rank with confidence.", "The crystal comes out as a metal with its U, which suits insulators: a U favours moments, and an order of charges or orbitals that would open a gap can be missed."]}, "run_times": {"this_calculation": ["r²SCAN single point (10 atoms, 5×5×5 k-mesh, spin-polarised, light settings): 34 s on 4 vCPUs (AMD EPYC)."]}}